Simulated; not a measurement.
{"property": "binding of a point defect to a dislocation", "host": "BAs", "host_structure": "zinc-blende", "dislocation": "90° Shockley partial", "burgers_vector": "1/6⟨112⟩, 1.95 Å long", "line": "⟨110⟩", "glide_plane": "{111}", "core": "B core", "form": "glide set, with the double-period reconstruction", "defect": "interstitial F", "series": ["Interstitials at the 90° Shockley partial (B core; double period) in BAs, by defect", "Interstitial F at the dislocations of BAs, by dislocation"], "definition": "The defect's energy in the perfect crystal less that at its best place found at the core, each over the same cell without it, so that a positive value means attraction. The defect is defined by the atoms added and removed, and may take any shape. The main value has the Fermi level at the middle of each method's own gap, and on each side the charge that HSE06 makes stable there, among those found. The cores' own bands keep their filling.", "cell": "A periodic cell of 576 atoms, 13.5 Å long along the line, has two straight dislocations of opposite sign, joined by a ribbon of intrinsic stacking fault. Each lies 17 Å from the nearest other, and the cell was strained to cancel its mean stress, except along the line. The two cores are chemically unlike, and can carry opposite charges, which shifts each one's electrostatic potential. One dislocation takes the defect.", "method": "Plane-wave PAW DFT in our DFT code, at 0 K, with no vibrations or spin–orbit coupling. Every run has a cutoff of 330 eV (the middle of its fade, and below the program's default for many elements), with our DFT code's larger frozen core for As, and Gaussian smearing of 0.01 eV. r²SCAN relaxed the structures, at its own lattice. The values in HSE06 and a dielectric-dependent r²SCAN hybrid (10.7% exact exchange, which is 1/ε∞ in r²SCAN) are single points on those. Each supercell's energy follows our DFT code's search for lower electronic states, magnetic ones included. The reference is a perfect supercell of 576 atoms with the same length along the line. Forces are under 0.02 eV/Å, at the k-point (¼, ¼, ¼). Charged cells have Kumagai and Oba's correction, with r²SCAN's static permittivity (a mean of 9.4), and the two cells are aligned by the potential at the atoms farthest from the cores. A charge counts only where our own test finds its carriers bound to the defect, and not spread through the cell or along a core. A carrier that only a hybrid's own relaxation would trap is missed.", "search": "At the core the learned potential PET-MAD made 96 relaxations, from unlike hollows and other places and from random leaps. At each charge of the main search another learned potential relaxed 76 starts. DFT relaxed 18 structures: the lowest of those, and at other charges its own lowest and some with a bond opened, and some for their likeness to the crystal's best. The perfect crystal was searched likewise, with 14 in DFT.", "known_errors": "This kind of calculation missed its small check against measurements. In Si, r²SCAN binds neutral O 44% and neutral B 90% more strongly than measured, and neutral Au 53% more weakly, though measurements average over sites. A weaker check of sites, mostly against images of nitride alloys, passed with 9 of 10: in eight cases in GaN, AlN and diamond (four from one experiment) r²SCAN puts the solute on the observed side of the core, as its size alone would, and in GaN it picks the dislocation that gathers more Al, but not the one that gathers more Mg. Binding energies in other hosts, and the charge levels, are unchecked. In 15 repeats, a cell with 1.8 times the atoms changed r²SCAN's binding by 0.025 eV (3%) on average, and by up to 0.08 eV (20%) for a charged dopant in GaAs. In 5, a longer line changed it by 0.016 eV (1%) on average. In 29 random cases, two searches from different seeds, one twice as wide and neither with exchanges of atoms, gave main values within 0.05 eV in 25. For a vacancy and an interstitial in SiC they differed by 0.6 and 0.7 eV (19 and 66%). In 6 cases the energy at some charge differed by over 0.1 eV, so the other charges and the levels are less sure. On 67 bindings in 14 semiconductors, r²SCAN in VASP differed by 0.024 eV (2%) on average, and at most by 0.18 eV (43%), for Cu in InP. That leaves out five in which VASP ended in another spin state, and those in which it gave no value. In 58 tests of r²SCAN, PBEsol and RPBE on small cells, these settings gave forces within 0.5% of those at 600 eV with the default cores.", "doubts": ["A charged defect's binding here includes the electrostatic potential of a charged line, which depends on the distance to the other core, and in a real crystal on its screening.", "Some of these results are doubtful; see the notes after them."], "charge": {"at_the_core": 1, "in_the_perfect_crystal": 0}, "binding_energy_eV": {"r²SCAN": 2.45, "HSE06": 2.57, "dielectric-dependent r²SCAN hybrid": 2.56}, "agreement": "All find attraction. They span 0.12 eV, or 5% of their mean size.", "by_charge": {"+3": {"r²SCAN at the core": "leaves holes in a band", "r²SCAN in the perfect crystal": "not calculated"}, "+1": {"r²SCAN at the core": "2 B at 1.45–1.67 Å, 0.0 μB", "r²SCAN in the perfect crystal": "1 B + 1 As at 1.46–1.86 Å, 0.0 μB", "binding_eV": {"r²SCAN": 2.74, "HSE06": 2.79}}, "0": {"r²SCAN at the core": "changes the other dislocation's bonds, probably by passing carriers to it", "r²SCAN in the perfect crystal": "1 B at 1.40 Å, 1.0 μB"}, "−1": {"r²SCAN at the core": "changes the other dislocation's bonds, probably by passing carriers to it", "r²SCAN in the perfect crystal": "4 As + 6 B at 2.13–2.46 Å, 0.0 μB"}, "−2": {"r²SCAN at the core": "changes the other dislocation's bonds, probably by passing carriers to it", "r²SCAN in the perfect crystal": "not calculated"}, "−3": {"r²SCAN at the core": "not calculated", "r²SCAN in the perfect crystal": "leaves electrons in a band"}}, "charge_levels": {"about": "Transitions between the charges that count, in eV above the perfect crystal's valence edge, so with no shallow, hydrogen-like ones. HSE06 has only the charges that r²SCAN makes stable, or nearly so, in or near its gap, at the core or in the crystal. The core's are given only within the window in which the clean core stays neutral, as judged by the clean array's bands and by opening a bond to trap two carriers.", "r²SCAN": {"crystal's_gap": 1.4, "in_the_perfect_crystal": {"+1/0": 0.41, "0/−1": 0.9}, "window": [0.11, 0.54], "at_the_core": "none found", "binding_eV_with_the_Fermi_level_at_the_window's_ends": [2.74, 2.61]}, "HSE06": {"crystal's_gap": 1.84, "in_the_perfect_crystal": {"+1/0": 0.7, "0/−1": 1.22}, "window": [0.13, 0.98], "at_the_core": "none found", "binding_eV_with_the_Fermi_level_at_the_window's_ends": [2.79, 2.51]}}, "structures_in_r²SCAN": {"about": "Of the main states. Atoms are given in Å from the guest, with z along the line, and at the core y normal to {111}. The crystal's nearest neighbours are 2.07 Å apart. An interstitial's clean site is the six nearest atoms of the clean cell. A Löwdin charge depends on its basis, and suits only a comparison of the two places.", "clean_core": {"period_ang": 6.77, "in_6.77_ang_of_line": {"rings_of_3_4_5_or_7_atoms": {"5": 4, "7": 8}, "atoms_without_their_four_usual_neighbours": {"B bonded to 3 As and 1 B": 4}}, "shortest_and_longest_bonds_ang": {"B–As": [2.0, 2.22], "B–B": [1.79, 1.79]}, "least_and_greatest_bond_angle_deg": [91, 134]}, "at_the_core": {"ang_from_the_core's_middle": 1.4, "side": "level with its middle", "clean_site's_Voronoi_volume_percent_over_the_crystal's": -0.6, "electron's_potential_energy_at_the_clean_site_over_the_far_atoms'_eV": 0.73, "nearest_atoms": "2 B at 1.45–1.67 Å", "host_atoms_that_moved_over_0.3_bonds": 0, "Lowdin_charge_e": -0.21, "moment_added_to_the_cell_muB": 0.0, "charge_correction_eV": 0.1, "atoms": ["F 0.00 0.00 0.00", "B -1.41 0.31 -0.16", "B 1.30 0.30 1.01", "As 2.28 -0.53 -0.58", "As -2.12 -0.55 1.54", "As -1.44 2.35 -0.27", "As -2.01 -0.54 -1.92", "B 0.51 2.95 -0.39", "As 1.43 2.32 1.32", "As 0.91 -0.53 2.86", "B 1.64 -2.55 -0.34", "As -0.52 -3.19 -0.26", "B -1.07 0.17 3.14", "B -1.68 -2.62 1.43", "B 2.17 0.32 -2.63", "As 1.52 2.27 -2.11", "B -1.66 -2.62 -1.93"]}, "in_the_perfect_crystal": {"nearest_atoms": "1 B at 1.40 Å", "host_atoms_that_moved_over_0.3_bonds": 1, "Lowdin_charge_e": -0.32, "moment_added_to_the_cell_muB": 1.0, "guest's_Hirshfeld_moment_muB": 0.05, "relaxation_volume_from_the_cell's_pressure_ang3": 14.8, "atoms": ["F 0.00 0.00 0.00", "B 1.32 0.31 0.35", "As -1.81 -0.84 0.45", "B -2.16 0.11 -1.32", "As 2.11 -0.53 -1.34", "As 1.08 2.33 0.42", "As 1.96 -0.54 2.11", "B -1.09 -2.72 0.43", "B -2.10 0.14 2.18", "B 0.96 0.15 -2.95", "B -0.01 2.89 -1.26", "As -1.02 -0.55 -2.93", "As -1.99 2.18 -1.26", "B 1.94 -2.60 -1.27", "As -0.04 -3.29 -1.27", "B -0.01 2.90 2.10", "As -1.99 2.20 2.10"]}}, "notes_on_the_results": {"doubts": ["In r²SCAN the clean cell would itself take up charge at that Fermi level, so the neutral line isn't the true reference there."]}, "run_times": ["r²SCAN relaxation of the host alone in the dipole's cell, with a search for lower electronic states, in our DFT code (576 atoms): 20 s on one H100.", "a search of a defect's sites and shapes, with the learned potential PET-MAD, 2 runs (576 atoms): 511 to 613 s each on 16 vCPUs (AMD EPYC 9755).", "r²SCAN relaxation of the defect in the dipole's cell, with a search for lower electronic states, in our DFT code, 18 runs (577 atoms): 21 to 60 s each on one H100.", "relaxations with a learned potential, and not DFT, 11 runs (577 atoms): 5 to 21 s each on one shared H100.", "HSE06 single point of the defect in the dipole's cell, with a search for lower electronic states, in our DFT code, 2 runs (577 atoms): 41 to 42 s each on one H100.", "HSE06 single point of the host alone in the dipole's cell, with a search for lower electronic states, in our DFT code (576 atoms): 34 s on one H100.", "r²SCAN relaxation of carriers that the clean core traps, in the dipole's cell, with a search for lower electronic states, in our DFT code, 2 runs (576 atoms): 23 to 40 s each on one H100.", "dielectric-dependent r²SCAN hybrid single point of the defect in the dipole's cell, with a search for lower electronic states, in our DFT code, 2 runs (577 atoms): 51 to 52 s each on one H100.", "dielectric-dependent r²SCAN hybrid single point of the host alone in the dipole's cell, with a search for lower electronic states, in our DFT code (576 atoms): 42 s on one H100.", "r²SCAN relaxation of the host alone in the perfect supercell, with a search for lower electronic states, in our DFT code (576 atoms): 20 s on one H100.", "r²SCAN relaxation of the defect in the perfect supercell, with a search for lower electronic states, in our DFT code, 14 runs (577 atoms): 20 to 43 s each on one H100.", "HSE06 single point of the defect in the perfect supercell, with a search for lower electronic states, in our DFT code, 3 runs (577 atoms): 37 to 42 s each on one H100.", "HSE06 single point of the host alone in the perfect supercell, with a search for lower electronic states, in our DFT code (576 atoms): 38 s on one H100.", "dielectric-dependent r²SCAN hybrid single point of the defect in the perfect supercell, with a search for lower electronic states, in our DFT code (577 atoms): 51 s on one H100.", "dielectric-dependent r²SCAN hybrid single point of the host alone in the perfect supercell, with a search for lower electronic states, in our DFT code (576 atoms): 47 s on one H100."]}